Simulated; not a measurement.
{"formula": "Nd3OsO7", "space_group": "Cmcm", "property": "magnetic ordering temperature, exchange couplings and magnons", "method": {"name": "r²SCAN linear response, with a classical Monte Carlo", "program": "Our DFT code and UppASD 6.0.2", "known_error": "On insulators it came within a fifth of the measured ordering temperature for 10 of 16 in our first test, but within a quarter for only 3 of 11 in a second, where it gave 0.5 to 5 times the measured one."}, "notes": ["The spins are turned slightly, with all the electrons free to relax, and the energy is mapped on E = −Σ J e·e over pairs of unit vectors, so a positive J favours parallel spins.", "The response is on a k-mesh of 36 points, with 452 empty bands and a smearing of 0.05 eV.", "Moments on 4d and 5d elements, here Os, often shrink when they're turned far, which this model leaves out. Of the insulators on which we first tested this response against measurement, only one had such spins.", "The Curie–Weiss temperature is much rougher than an ordering temperature, and can have the wrong sign where couplings compete.", "A coupling's neighbours are the number of such pairs that an atom of its first site has, on average.", "With the same couplings, quantum spins S would have mean-field and Curie–Weiss temperatures (S + 1)/S times as large as these classical ones.", "An element's sites are numbered as they come in the structure.", "The values leave out spin–orbit coupling.", "The remaining notes are on the crystal's structure and ground state.", "Nd is calculated as trivalent, with its 4f electrons held in the core, so their moment and levels are left out. Its PAW file is pslibrary's, regenerated with an added f projector that was set by agreement with VASP.", "With spin–orbit coupling a gap in r²SCAN is usually too narrow, so it needn't be nearer the real one than the gap without.", "The ground state's values with spin–orbit coupling are our DFT code's without it, plus the changes that VASP finds in r²SCAN, since our DFT code can't add it with our PAW files that hold 4f electrons in the core.", "The magnetic orders were compared without spin–orbit coupling, which is strong on Os, and can change which is lowest.", "r²SCAN can choose the wrong magnetic order, or give one to a crystal that really has none."], "caution": "Some of these results are doubtful; see the notes after them.", "structure": {"cell": {"a": 10.956, "b": 7.461, "c": 7.547}, "sites": [["Nd", "4a", 0, 0, 0], ["Nd", "8g", 0.2238, 0.3049, 0.25], ["Os", "4b", 0, 0.5, 0], ["O", "4c", 0, 0.426, 0.25], ["O", "8g", 0.1315, 0.0271, 0.25], ["O", "16h", 0.1248, 0.314, 0.5376]], "relaxed_in": "r²SCAN", "starting_structure": "a calculated one from the Materials Project"}, "values": {"neel_temperature_without_4f_moments_K": 52, "mean_field_temperature_without_4f_moments_K": 227, "curie_weiss_temperature_without_4f_moments_K": -210, "model_keeps_the_order": true, "magnon_bandwidth_meV": null, "mean_spins_with_what_they_induce_μB": {"Os": 2.79}, "chief_couplings": [{"pair": "Os–Os", "distance_Å": 3.77, "neighbours": 2, "spins": "opposed", "J_meV": -26.4}, {"pair": "Os–Os", "distance_Å": 6.63, "neighbours": 2, "spins": "opposed", "J_meV": -0.46}, {"pair": "Os–Os", "distance_Å": 6.63, "neighbours": 2, "spins": "parallel", "J_meV": -0.29}, {"pair": "Os–Os", "distance_Å": 7.46, "neighbours": 2, "spins": "opposed", "J_meV": -1.2}, {"pair": "Os–Os", "distance_Å": 7.55, "neighbours": 2, "spins": "parallel", "J_meV": 1.7}]}, "ground_state": {"method": "r²SCAN", "program": "our DFT code", "energy_above_hull_meV_per_atom": 0, "magnetic_order_without_4f_moments": "antiferromagnetic"}, "notes_on_the_results": {"notes": ["In this calculation it is an insulator. The moment on O3 (0.13 μB) counts as induced, and not as a spin. The 4f spins of Nd are left out, since those electrons are held in the core. So these results are for the other spins alone. In the real crystal the 4f spins couple to those, which can change the order, its temperature and its magnons, most where the other spins' own couplings are weak.", "All of one atom's couplings add up to: Os +58.7 meV. In such a sum each counts as positive where it favours this order. The model fades them out between 7 and 14 Å, and each sum is of the faded ones, though the chief couplings are given whole. In the model, parallel spins lie 56 meV per spin above this order, with the structure held.", "Cooled in UppASD, the model ends in a spiral or canted state, 0.09 meV per spin below this order. That gain is only 0.3% of the cooled state's energy. In that state the Os–Os pairs at 6.63 Å that are parallel in this order have a mean cosine of −0.22, and the Os–Os pairs at 6.63 Å that are opposed in this order have a mean cosine of −0.22. It differs only in how its layers are stacked, so it counts as the same.", "In one direction its order has next to no stiffness, since its layers or chains are hardly coupled or since couplings cancel, and a lone layer or chain of such spins never quite orders. So the Monte Carlo's figure is only an estimate: the temperature at which the order spreads across the finite sample that was simulated, or across one of its layers. Whether and where the real crystal orders would depend on its anisotropy and on quantum fluctuations, which are left out.", "Since this order isn't stable in the model, it has no magnons.", "The remaining notes are on the crystal's structure and ground state.", "The ground state's band edges weren't searched for again with spin–orbit coupling, so its gap with that may be too wide.", "Without a U, the gap in r²SCAN of a compound with moments on an open d shell can be several times too narrow."]}, "run_times": {"this_property": ["Our DFT code, r²SCAN single point (44 atoms, 24 k-points, spin-polarised, light settings): 18 s on 16 vCPUs (AMD EPYC).", "Our DFT code, r²SCAN single point with exchange couplings (44 atoms, 36 k-points, spin-polarised): 9.6 min on 16 vCPUs (AMD EPYC).", "UppASD, classical Heisenberg Monte Carlo temperature scan with the model's ground state (4 spins and 164 couplings per cell, supercells of some thousands of spins): 37 s on 16 vCPUs (Intel Xeon).", "Together these used 2.8 vCPU-hours."]}}